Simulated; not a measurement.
{"formula": "Hg2Sb2O7", "space_group": "Fd-3m", "property": "elastic stiffness", "method": {"name": "r²SCAN, from the stresses under strains of about 1% with the atoms relaxed, at 0 K", "program": "dft", "known_error": "In our tests of r²SCAN on semiconductors and insulators without moments, the bulk modulus was typically 6% from the measured one (167 crystals), and the shear modulus 4%, mostly too high (57)."}, "notes": ["The constants are the independent ones, in Voigt's notation.", "The first three moduli are a polycrystal's, as Hill's means of Reuss's and Voigt's bounds, and they give the sound speeds and the Debye temperature. The hydrostatic bulk modulus is a single crystal's, in the limit of zero pressure. The minimum conductivity is Cahill's estimate of what vibrations alone would carry in the same solid fully disordered, at high temperature, and isn't the crystal's.", "An elastically stable crystal can still have unstable vibrations.", "The values leave out spin–orbit coupling.", "The remaining notes are on the crystal's structure and ground state.", "With spin–orbit coupling a gap in r²SCAN is usually too narrow, so it needn't be nearer the real one than the gap without."], "values": {"bulk_modulus_GPa": 177, "shear_modulus_GPa": 81.1, "young_modulus_GPa": 211, "poisson_ratio": 0.3, "elastically_stable": true, "elastic_constants_GPa": {"C11": 277, "C12": 128, "C44": 85.9}, "density_g_per_cm3": 8.94, "hydrostatic_bulk_modulus_GPa": 177, "bulk_modulus_bounds_GPa": [177, 177], "shear_modulus_bounds_GPa": [80.9, 81.3], "universal_anisotropy_index": 0.02, "bulk_over_shear_modulus": 2.19, "young_moduli_along_x_y_z_GPa": [196, 196, 196], "linear_compressibilities_along_x_y_z_per_TPa": [1.88, 1.88, 1.88], "longitudinal_sound_speed_km_per_s": 5.65, "transverse_sound_speed_km_per_s": 3.01, "mean_sound_speed_km_per_s": 3.36, "debye_temperature_K": 429, "minimum_lattice_thermal_conductivity_W_per_m_K": 1.2}, "structure": {"origin_choice": 2, "cell": {"a": 10.397}, "sites": [["Hg", "16c", 0, 0, 0], ["Sb", "16d", 0.5, 0.5, 0.5], ["O", "8a", 0.125, 0.125, 0.125], ["O", "48f", 0.4301, 0.125, 0.125]], "relaxed_in": "r²SCAN", "starting_structure": "a calculated one from the Materials Project"}, "ground_state": {"method": "r²SCAN", "program": "dft", "energy_above_hull_meV_per_atom": 0, "magnetic_order": "none"}, "notes_on_the_results": {"notes": ["The remaining notes are on the crystal's structure and ground state.", "At its size, the gap in r²SCAN is typically 20 to 40% too narrow, by our tests, and can be under half the real one."]}, "run_times": {"this_property": ["r²SCAN relaxation in a fixed cell for the elastic constants, 2 runs (22 atoms, 6×6×6 k-mesh, 3 steps): 21 to 24 s each on 16 vCPUs (AMD EPYC)."]}}